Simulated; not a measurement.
{"formula": "TiRuRhZn", "space_group": "P4mm", "property": "relaxed structure and formation energy", "method": {"name": "r²SCAN", "program": "dft", "known_error": "On alloys and other crystals with few anions or none in our tests, it missed measured formation enthalpies by 0.05 eV per atom and volumes by 1.5% on average. Its competing phases and elements may have used any of our builds. Put on one zero, their energies agreed within 0.13 meV per atom in nine of ten, but about one magnetic run in fifty ended in another state."}, "notes": ["A learned potential took the relaxation's first steps, and DFT finished it. No distortion of lower symmetry was looked for, except any that an order of spins or orbitals brings, so the crystal may be unstable against one.", "The hull is built from a list of measured and predicted phases of these elements, in the same method. Most of those were relaxed by a learned potential and then loosely by DFT, which in a few left the potential's cell as it was.", "In our tests the cohesive energies of 22 transition metals missed by 0.4 eV per atom on average, and a compound carries its elements' errors in proportion.", "The states at the Fermi level are averaged over about 0.1 eV.", "Our list of phases has no other structure of this formula, so none was compared."], "values": {"formation_energy_eV_per_atom": -0.639, "energy_above_hull_meV_per_atom": 35, "cohesive_energy_eV_per_atom": 5.11, "band_gap_eV": 0.0, "states_at_fermi_level_per_eV_per_atom": 0.48, "unenhanced_sommerfeld_coefficient_mJ_per_K2_per_mol_of_atoms": 1.14, "density_g_per_cm3": 9.48, "volume_Å3_per_atom": 13.89, "magnetic_order": "none", "dimensions_of_bonding": 3, "is_polar": true, "nearest_neighbours_Å": {"Ti–Ru": 2.59, "Rh–Zn": 2.61}, "neighbours": {"Ti": "4 Ru at 2.59 Å, 4 Rh at 2.66 Å, 2 Zn at 2.92 and 3.02 Å and 4 Ti at 3.06 Å", "Ru": "4 Ti at 2.59 Å, 4 Zn at 2.63 Å, 2 Rh at 2.96 and 2.99 Å and 4 Ru at 3.06 Å", "Rh": "4 Zn at 2.61 Å, 4 Ti at 2.66 Å, 2 Ru at 2.96 and 2.99 Å and 4 Rh at 3.06 Å", "Zn": "4 Rh at 2.61 Å, 4 Ru at 2.63 Å, 2 Ti at 2.92 and 3.02 Å and 4 Zn at 3.06 Å"}, "lowest_mixture_of_other_formulas": [{"formula": "TiRh3Zn2", "space_group": "Cmmm", "share_of_atoms": 0.409, "formation_energy_eV_per_atom": -0.743, "structure_is_from": "Alexandria"}, {"formula": "TiRu", "space_group": "Pm-3m", "share_of_atoms": 0.364, "formation_energy_eV_per_atom": -0.839, "structure_is_from": "the Materials Project"}, {"formula": "Rh2Zn5", "space_group": "Pbam", "share_of_atoms": 0.159, "formation_energy_eV_per_atom": -0.411, "structure_is_by_analogy": true}, {"formula": "Ru", "share_of_atoms": 0.068}], "energy_above_that_mixture_meV_per_atom": 35}, "structure": {"cell": {"a": 3.057, "c": 5.944}, "sites": [["Ti", "1a", 0, 0, 0], ["Ru", "1b", 0.5, 0.5, 0.2405], ["Rh", "1b", 0.5, 0.5, 0.7379], ["Zn", "1a", 0, 0, 0.4912]], "relaxed_in": "r²SCAN", "before_relaxation": {"source": "a calculated one from the Alexandria database", "space_group": "P4mm", "cell": {"a": 3.08, "c": 6.016}, "sites": [["Ti", "1a", 0, 0, 0], ["Ru", "1b", 0.5, 0.5, 0.2381], ["Rh", "1b", 0.5, 0.5, 0.7392], ["Zn", "1a", 0, 0, 0.4896]]}}, "notes_on_the_results": {"notes": ["The formation energy is relative to ω-Ti (lower in r²SCAN than its usual form), hcp Ru, fcc Rh and hcp Zn.", "No lower state came from starting with parallel or opposed spins."]}, "run_times": {"relaxation_and_ground_state": ["The learned potential PET-MAD, first guess at the structure, which DFT may not use (4 atoms): 11 s on 4 vCPUs (AMD EPYC).", "r²SCAN single point, 9 runs: from 6 s (4 atoms, 512 k-points, light settings) to 20 s (8 atoms, 256 k-points, spin-polarised, light settings) on 4 vCPUs (AMD EPYC), summing to 1.8 min.", "r²SCAN relaxation (4 atoms, 648 k-points, 7 steps): 17 s on 4 vCPUs (AMD EPYC).", "r²SCAN relaxation (4 atoms, 3,600 k-points, 6 steps): 15 s on 16 vCPUs (AMD EPYC).", "r²SCAN single point with band energies (4 atoms, 810 k-points, bands at 337 k-points): 11 s on 4 vCPUs (AMD EPYC).", "Together these used 14 vCPU-minutes."]}}